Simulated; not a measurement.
{"formula": "Rh4IrPt4", "space_group": "I4/mmm", "property": "Bader charges", "method": {"name": "r²SCAN, with Bader's analysis of the density", "program": "our DFT code", "known_error": "In our tests on over 100 crystals, our DFT code's and VASP's mean charges of an element differed by 0.01 e in the median, and by about 0.3 e at most, in perchlorates, where our DFT code's match a calculation with all the electrons."}, "notes": ["A Bader charge is not an oxidation state: in a salt it's usually smaller, and in an alloy it also counts how the atoms share the space.", "Our own script averages the atoms' charges, and gives any maximum of the density on a bond between two like atoms of a non-metal or metalloid to those atoms.", "Electrons between the atoms, as in an electride, count as an atom's unless the density has a maximum there.", "The values leave out spin–orbit coupling."], "values": {"mean_charges_e": {"Rh": 0.16, "Ir": 0.06, "Pt": -0.17}, "mean_basin_volumes_Å3": {"Rh": 13.4, "Ir": 15.0, "Pt": 15.3}}, "structure": {"cell": {"a": 8.212, "c": 3.858}, "sites": [["Rh", "8i", 0.3367, 0, 0], ["Ir", "2a", 0, 0, 0], ["Pt", "8h", 0.3335, 0.3335, 0]], "relaxed_in": "r²SCAN", "starting_structure": "a calculated one from the Alexandria database"}, "ground_state": {"method": "r²SCAN", "program": "our DFT code", "energy_above_hull_meV_per_atom": 42, "magnetic_order": "none"}, "run_times": {"this_property": ["Our DFT code, r²SCAN single point with Bader charges (9 atoms, 648 k-points): 28 s on 4 vCPUs (AMD EPYC)."]}}